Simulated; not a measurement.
{"formula": "SrGa3Al9O19", "space_group": "P6_3/mmc", "property": "spin–orbit splittings at the band edges", "method": {"name": "r²SCAN with spin–orbit coupling", "program": "dft", "known_error": "In our tests on 11 semiconductors with no atom heavier than tellurium, r²SCAN's split-off energies were typically 5% under the measured ones (in Carrier and Wei, arXiv:cond-mat/0403409), while its gaps are usually too narrow, and its spin splittings have had only one test against measurement (Sakano et al., arXiv:1205.3005)."}, "notes": ["The bands, and so the gap, were made self-consistent with spin–orbit coupling, with no atom moved.", "The crystal has an inversion, which with time reversal keeps every level twofold, so no band's spins are split.", "The remaining notes are on the crystal's structure and ground state.", "The gap in r²SCAN is typically 20 to 30% too narrow, by our tests."], "structure": {"cell": {"a": 5.617, "c": 22.149}, "sites": [["Sr", "2c", "1/3", "2/3", 0.25], ["Ga", "2b", 0, 0, 0.25], ["Ga", "4f", "1/3", "2/3", 0.528], ["Al", "2a", 0, 0, 0], ["Al", "4f", "1/3", "2/3", 0.6901], ["Al", "12k", 0.1682, 0.3364, 0.1093], ["O", "4e", 0, 0, 0.1485], ["O", "4f", "1/3", "2/3", 0.0571], ["O", "6h", 0.8137, 0.6274, 0.25], ["O", "12k", 0.1509, 0.3018, 0.5527], ["O", "12k", 0.4978, 0.9956, 0.1483]], "relaxed_in": "r²SCAN", "starting_structure": "a guess, made by putting other elements into another crystal's structure, and relaxing or resizing it with learned potentials"}, "values": {"r²SCAN_gap_without_the_coupling_eV": 4.17, "r²SCAN_gap_with_the_coupling_eV": 4.17, "valence_top_at": "Γ", "conduction_bottom_at": "Γ", "valence_spin_splitting_meV": 0, "valence_spin_splitting_coefficient_α_eV_Å": 0, "conduction_spin_splitting_meV": 0, "conduction_spin_splitting_coefficient_α_eV_Å": 0}, "ground_state": {"method": "r²SCAN", "program": "dft", "energy_above_hull_meV_per_atom": 0, "magnetic_order": "none"}, "notes_on_the_results": {"notes": ["Without the coupling, neither edge is a threefold level that lies clear of the other bands, so no split-off energy is given.", "The remaining notes are on the crystal's structure and ground state.", "The crystal's relaxation began in space group P6_3mc with 64 atoms in the primitive cell, and ended within 0.03 Å of the higher symmetry of space group P6_3/mmc."]}, "run_times": {"this_property": ["r²SCAN+SOC single point with band energies (64 atoms, 16 k-points, with a search for the band edges over many further k-points): 45 s on 16 vCPUs (AMD EPYC)."]}}